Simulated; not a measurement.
{"formula": "AlGeP", "space_group": "P3m1", "property": "Seebeck coefficient against doping and temperature", "of": {"carriers": "holes"}, "method": {"name": "Boltzmann equation at a constant relaxation time, on r²SCAN's bands with spin–orbit coupling", "program": "The DFT code and BoltzTraP2 26.3.1", "known_error": "In our tests on 18 doped crystals with gaps under 1 eV in r²SCAN, it missed 76 measured coefficients by 24 μV/K in the median, and nine in ten by under 100. Our checks add no k-points between the lines that a note describes, so a value can occasionally be off by several times what they show, above all where many bands cross near an edge, as in a supercell."}, "notes": ["Each mass is that of one parabolic band with as many holes and the same conductivity or Seebeck coefficient. Those are of the holes alone, and count the undoped crystal's own among them.", "While one sign of carrier conducts, the coefficient depends on how the relaxation time changes with energy, and not on its length. The second set of values has scattering in proportion to the density of states, which in doped crystals missed measurements by more, nearly always falling short, and sometimes had the wrong sign.", "Doping only moves the Fermi level in the static crystal's bands, which is crude at 10²¹ per cm³. Phonon drag and polarons are left out, and whether the crystal can be so doped or so heated isn't calculated."], "caution": "Some of these results are doubtful; see the notes after them.", "values": {"net_doping_per_cm3": [1e+18, 1e+19, 1e+20, 1e+21], "seebeck_coefficient_microvolt_per_K": {"300 K": [389, 205, 79, 20], "600 K": [511, 318, 157, 41], "900 K": [444, 387, 209, 63]}, "seebeck_coefficient_with_scattering_by_density_of_states_microvolt_per_K": {"300 K": [311, 129, 28, 11], "600 K": [424, 232, 87, 23], "900 K": [451, 304, 140, 35]}, "seebeck_coefficient_by_axis_microvolt_per_K": {"a": {"300 K": [390, 206, 79, 19], "600 K": [512, 318, 158, 39], "900 K": [486, 388, 209, 59]}, "c": {"300 K": [364, 179, 67, 56], "600 K": [477, 287, 132, 140], "900 K": [-492, 338, 222, 220]}}, "conductivity_over_relaxation_time_1e18_per_ohm_m_s": {"300 K": [0.092, 0.84, 5.5, 45], "600 K": [0.065, 0.63, 5.2, 44], "900 K": [0.066, 0.55, 5.0, 43]}, "conductivity_over_relaxation_time_by_axis_1e18_per_ohm_m_s": {"a": {"300 K": [0.14, 1.2, 8.1, 67], "600 K": [0.096, 0.93, 7.8, 65], "900 K": [0.095, 0.81, 7.4, 63]}, "c": {"300 K": [0.0048, 0.041, 0.2, 1.4], "600 K": [0.0027, 0.025, 0.18, 1.7], "900 K": [0.0085, 0.021, 0.17, 2.6]}}, "undoped_seebeck_coefficient_microvolt_per_K": {"600 K": -83, "900 K": -105}, "undoped_seebeck_coefficient_with_scattering_by_density_of_states_microvolt_per_K": {"600 K": 426, "900 K": 239}, "undoped_seebeck_coefficient_by_axis_microvolt_per_K": {"a": {"600 K": 128, "900 K": 41}, "c": {"600 K": -956, "900 K": -719}}, "undoped_conductivity_over_relaxation_time_1e18_per_ohm_m_s": {"600 K": 0.0011, "900 K": 0.038}, "undoped_conductivity_over_relaxation_time_by_axis_1e18_per_ohm_m_s": {"a": {"600 K": 0.0013, "900 K": 0.047}, "c": {"600 K": 0.00063, "900 K": 0.022}}, "undoped_carriers_of_each_sign_per_cm3": {"600 K": 8100000000000000.0, "900 K": 3.2e+17}, "fermi_level_below_the_valence_band_top_eV": {"300 K": [-0.05, 0.01, 0.12, 0.45], "600 K": [-0.18, -0.05, 0.1, 0.45], "900 K": [-0.32, -0.14, 0.06, 0.44]}, "conductivity_mass_in_electron_masses": {"300 K": [0.31, 0.33, 0.52, 0.63], "600 K": [0.44, 0.45, 0.54, 0.64], "900 K": [0.51, 0.52, 0.56, 0.66]}, "seebeck_mass_in_electron_masses": {"300 K": [0.44, 0.47, 0.59, 0.66], "600 K": [0.57, 0.59, 0.7, 0.68], "900 K": [0.68, 0.69, 0.75, 0.71]}, "highest_power_factor_over_relaxation_time_1e10_W_per_m_K2_s": {"300 K": 5.4, "600 K": 16, "900 K": 27}, "doping_at_that_power_factor_per_cm3": {"300 K": 3e+20, "600 K": 3e+20, "900 K": 3e+20}, "seebeck_coefficient_at_that_power_factor_microvolt_per_K": {"300 K": 58, "600 K": 102, "900 K": 134}, "with_a_coefficient_of_at_least_100_microvolt_per_K": {"highest_power_factor_over_relaxation_time_1e10_W_per_m_K2_s": {"300 K": 3.9}, "doping_at_that_power_factor_per_cm3": {"300 K": 2e+19}, "seebeck_coefficient_at_that_power_factor_microvolt_per_K": {"300 K": 148}}, "gap_of_these_bands_eV": 0.92}, "structure": {"cell": {"a": 3.92, "c": 9.641}, "sites": [["Al", "1a", 0, 0, 0], ["Al", "1b", "1/3", "2/3", 0.3268], ["Ge", "1a", 0, 0, 0.7411], ["Ge", "1c", "2/3", "1/3", 0.6521], ["P", "1b", "1/3", "2/3", 0.0816], ["P", "1c", "2/3", "1/3", 0.4067]], "relaxed_in": "r²SCAN", "starting_structure": "a calculated one from the Alexandria database"}, "ground_state": {"method": "r²SCAN", "program": "dft", "energy_above_hull_meV_per_atom": 63, "magnetic_order": "none"}, "notes_on_the_results": {"notes": ["The undoped crystal's own electrons and holes change the coefficient by 10 μV/K or more up to 10¹⁸ per cm³ at 900 K, and the second set's often at heavier doping and lower temperature too. Those values hang on the gap, and on giving electrons and holes the same relaxation time. r²SCAN usually makes a gap too narrow. HSE06 gives these bands a gap of 1.20 eV.", "The bands have a gap of 0.92 eV, against a gap of 1.00 eV without spin–orbit coupling.", "Within 0.3 eV of their top, the valence bands have maxima at Γ (one valley) and at Γ (one valley, 0.16 eV lower).", "The sums count the calculated bands' states within 1.2 eV of the band edges, with BoltzTraP2's limit on the Fermi function's argument (fd._FD_XMAX) set to 60. For the second set, our script finds the mean squared velocity at each energy in bins of 0.005 meV, on up to eight randomly shifted k-meshes.", "BoltzTraP2 interpolated the bands from 856 k-points that symmetry leaves distinct, and misses further points near the edges by about 1 meV. The crystal's lattice planes lie up to 9.6 Å apart, so each k-point near a band edge was put on a line of 16 across the zone, at right angles to those planes. As a check, the sums were repeated with lines of half as many, and with a Fourier series that is smoother from one line to the next, each time with other random shifts. That changes the given tables of Seebeck coefficients and conductivities by 3% or less, with a coefficient's size taken as at least 86 μV/K and at most 500.", "The undoped values hang on the gap, and the coefficient above all on the assumption that electrons and holes have the same relaxation time. At 600 and 900 K the two sets disagree even in its sign, so the bands alone don't settle it. At 600 K they hold only for a perfect crystal, since a real one's defects can outnumber so few carriers. At 300 K so few carriers cross the gap that they aren't given.", "The values without an axis are for grains of all orientations side by side. It can conduct under 5% as well along c as it does at best, so the coefficient there is of little use, and a few carriers of the other sign can set it.", "The highest power factor is sought among the dopings of 10¹⁷ to 10²¹ per cm³ that give the coefficient the carriers' own sign, and leave the Fermi level within 0.5 eV of the gap. At 300 K its coefficient is under 100 μV/K in size, so the carriers' own conduction of heat would leave a poor thermoelectric.", "The remaining notes are on the crystal's structure and ground state.", "At its size, the gap in r²SCAN is typically 20 to 40% too narrow, by our tests, and can be under half the real one."]}, "run_times": {"this_property": ["r²SCAN+SOC single point with band energies, 3 runs (6 atoms, 72 k-points): from 7 s (bands at 50 k-points) to 13 s (bands at 164 k-points) on 16 vCPUs (AMD EPYC), summing to 31 s.", "r²SCAN+SOC single point with band energies, 3 runs (6 atoms, 72 k-points, bands at 174 k-points): 54 s to 2.2 min each on 4 vCPUs (Intel Xeon), summing to 4.1 min.", "BoltzTraP2, band interpolation and Boltzmann transport, 3 runs (6 atoms, 12 bands): from 19 s (680 irreducible k-points) to 22 s (856 irreducible k-points) on 4 vCPUs (AMD EPYC), summing to 62 s.", "BoltzTraP2, band interpolation and search for valleys (6 atoms, 12 bands, 340 irreducible k-points): 5 s on 4 vCPUs (AMD EPYC).", "Together these used 29 vCPU-minutes."]}}